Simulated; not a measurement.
{"formula": "Tl2NpPuSe4", "space_group": "P2/m", "property": "altermagnetism and spin splitting", "method": {"name": "r²SCAN+rVV10", "program": "dft", "known_error": "Its classing of a given order agreed with a second analysis for all 137 antiferromagnets in our tests, so it is as sure as the calculated order and structure."}, "notes": ["These values belong to the calculated collinear order, which may well not be the real one, and another order would have others.", "The values leave out spin–orbit coupling.", "The remaining notes are on the crystal's structure and ground state.", "A partly filled 5f shell has several states in r²SCAN, and a calculation can end in one that is up to 0.1 eV per atom above the lowest, with another gap and another ranking of the magnetic orders.", "The moments on neptunium and plutonium are the spins alone, without the orbital moment, which opposes the spin and is usually as large or larger. The real moments on neptunium and plutonium, and their order, may be quite different, or they may vanish. With five 5f electrons plutonium's real moment is about 1 μB at most, and with six it is zero, so a larger spin here doesn't mean a larger real moment.", "r²SCAN+rVV10 can choose the wrong magnetic order, or give one to a crystal that really has none."], "caution": "The crystal's structure or ground state is in some doubt; see the notes after the results.", "structure": {"cell": {"a": 7.389, "b": 4.252, "c": 8.015, "beta": 107.89}, "sites": [["Tl", "1a", 0, 0, 0], ["Tl", "1e", 0.5, 0.5, 0], ["Np", "1f", 0, 0.5, 0.5], ["Pu", "1g", 0.5, 0, 0.5], ["Se", "2m", 0.2367, 0, 0.7097], ["Se", "2n", 0.264, 0.5, 0.2911]], "relaxed_in": "r²SCAN+rVV10", "starting_structure": "a calculated one from the Alexandria database"}, "values": {"is_altermagnet": false, "largest_spin_moment_within_a_sphere_μB": 4.87}, "ground_state": {"method": "r²SCAN+rVV10", "program": "dft", "energy_above_hull_meV_per_atom": 0, "magnetic_order": "antiferromagnetic", "kind_of_order_is_decided_in_this_method": false}, "notes_on_the_results": {"notes": ["In the calculated order, spins are parallel out to 7.39 Å, and opposed in all of the Np–Pu pairs at 8.01 Å and in all of the Np–Np pairs at 8.02 Å. The real crystal's pattern can be another.", "It isn't an altermagnet, since a translation takes one spin's atoms to the other's, which makes the two spins' bands the same at every k-point. None of the orders that were searched is one.", "The remaining notes are on the crystal's structure and ground state.", "The magnetic order is undecided, since the lowest states are too close to rank with confidence.", "The magnetic order is in doubt, since the runs that ranked the orders may have filled the orbitals differently.", "r²SCAN puts the filled 5f levels of neptunium and plutonium too high and the empty ones too low, so the real gap may be much wider than r²SCAN's. The ground state leaves out spin–orbit coupling, which may narrow or close its gap.", "The electrons can settle in several states here, whose bands differ. The runs for the bands were checked against the state that gives the energy, by their energy and their gap on its k-mesh.", "A further start on the same structure and k-points, with the DFT code's light search for a lower state, ended at the same energy. That search tries few states, and is no full test of this one's stability, so there may be a lower one, with other bands."]}}